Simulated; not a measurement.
{"film": "amorphous In–Ga–Zn oxide (In:Ga:Zn = 1:1:2)", "defect": "one H in an oxygen vacancy", "method": "Plane-wave PAW DFT in VASP 6.6.1, with the potentials In_d, Ga_d_GW, Zn, O and H, at 450 eV, in a periodic amorphous cell of about 72 metal atoms, made self-consistent at the one k-point (¼, ¼, ¼). Each run begins with a rough one in PBEsol, which in a charged cell gives a BRMIX warning, as it starts from neutral atoms. Every run is a single point at a structure that r²SCAN relaxed in our DFT code, in a cell that a learned potential had quenched. A defect's structure is a minimum from a search about one site. It needn't be the lowest there, nor its charge the stable one. The cell has one defect for about 100 O, and a uniform background cancels any charge. Its O are matched to the perfect film's by the least movement, which also names any vacant site, and a distance from the defect is from the nearest of that site and its H. r²SCAN and LAK are meta-GGAs, and HSE06 is a screened hybrid. A quadrupole coupling, as NMR sees it, is C_Q = eQV_zz/h, where V_zz is the largest principal value in size of the electric field gradient at the nucleus, with the atoms at rest and no spin. η is that tensor's asymmetry, from 0 to 1, and near 1 the sign of C_Q means little. Q is 2.85783 for ²H, −25.58 for ¹⁷O, 772 for ¹¹⁵In, 107 for ⁷¹Ga and 122 for ⁶⁷Zn, in mb (Pyykkö, Mol. Phys. 116, 1328, 2018), the last good to 8%. The cores are frozen, so their polarisation is left out. The atoms described are any H, any hydroxyl's O, the nearest metal to any H on metal and, where electrons are trapped, the nearby metal or pair of metals whose spheres gain most s electrons in r²SCAN. Beside an H, those must also match the metals that hold the electrons in our DFT code. If that leaves no O or no metal, the most changed one is added, which is that within 4 Å whose 1s level the defect moves most, up or down. In, Ga and Zn count as bonded to O within 2.65, 2.35 and 2.5 Å, and to H within 2.45, 2.2 and 2.25, and H to O within 1.3.", "film's_making": "The film is modelled by 8 cubic, periodic and stoichiometric cells of 162 atoms, with no surface and no hydrogen of their own. A learned potential cooled each from a melt, at 30 K/ps from 1,900 to 700 K, at no pressure. Most compositions were cooled more slowly, but those like this one then tend to crystallise. r²SCAN relaxed the cells to zero pressure, though a cube keeps a shear stress of about 1 GPa, and aged them: it put a vacancy (neutral, and +2) or a proton at each O, or a hydride beside each metal atom, relaxed, undid that and relaxed again, and kept any form that was over 0.04 eV lower with no O–O or metal–metal bond. A wider search can still find lower ones. A sputtered or ALD film isn't made so, and its structure may differ.", "known_errors": "Against PySCF's r²SCAN with all electrons in 11 small molecules, the gradients at In, Ga and Zn were on average 10 to 12% too small with the usual potentials, and 2 to 4% with semicore ones, which free the next s and p shells. With either they were about 4% too small at O, and 3% too large at H. In four cells of amorphous InGaZnO₄, semicore potentials raised In's by 10%, Ga's by 9% and Zn's by 4%. No value here is corrected for that. In five defects' cells with the usual potentials, a cutoff of 600 eV or four k-points moved an element's in r²SCAN by under 1% on average. No larger cell was tried, and no second code has repeated a film.", "lab_check": "Against seven measured couplings of Zn, Ga and O in crystalline oxides and hydroxides, r²SCAN's median miss was 20%, which misses our bar of 15%, LAK's 20% and HSE06's 18%. r²SCAN's were 20 to 26% too small at three Ga, 43% at the one Zn, and up to 17% too large at three O. With semicore potentials, which we tried afterwards, its median miss was 18%. We found none at In or H, or in a film.", "series": "Quadrupole couplings: single H atoms in oxygen vacancies in amorphous In–Ga–Zn oxide (In:Ga:Zn = 1:1:2)", "cell": {"name": "cell 1, site 73", "atoms_with_no_defect": "In18 Ga18 Zn36 O90", "side_Å": 12.81, "film's_density_g/cm³": 5.67}, "charge": "−1", "hydrogen_is": "H on metal", "metals_about_the_vacant_site_in_the_perfect_film": "In2Zn2", "atoms_within_4_Å_of_the_defect_or_described_below,_by_their_numbers_in_this_cell,_xyz_in_Å": "the vacant site: -1.01 -1.41 -0.03; H 161: 0.00 0.00 0.00; Zn 56: -1.46 -2.25 1.25; In 16: -1.13 1.30 0.57; In 11: -2.11 -2.24 -1.27; Zn 65: 1.14 -1.43 0.64; O 159: 1.87 0.09 1.53; O 81: -1.70 -0.43 2.08; O 142: 0.33 -3.11 1.37; O 133: -1.39 1.47 -1.68; Zn 59: 2.13 1.68 0.39; O 150: 2.18 -1.67 -0.94; O 158: 0.65 2.98 0.62; O 156: -1.37 -1.56 -3.16; Zn 55: -0.80 0.32 -3.05; O 74: -3.21 -2.93 1.93; O 102: -0.93 -4.21 -1.94; O 82: 2.66 1.55 -1.46; O 103: -3.70 -0.58 -2.14; In 1: 0.09 -4.76 -0.10; Zn 52: -3.53 -1.01 2.41; O 100: -1.10 2.28 2.47; Zn 47: 3.43 -0.24 -1.34; O 83: -3.22 1.99 0.27; O 97: -3.82 -3.51 -1.48; Zn 40: -1.15 0.68 3.59; Zn 36: -4.36 -3.30 0.42; Zn 41: -3.38 1.35 -1.65", "about_this_form": ["Its H is bonded as at charge +1, and metals nearby trap the two further electrons. Except in Ga-rich films with no In, such forms nearly always lie over their site's form at +1 in HSE06, even with the Fermi level at the conduction edge."], "nuclei": [{"nucleus": "²H of atom 161", "is": "an H on metal", "neighbours_(and_how_many_O_each_metal_has)": "In at 1.81 Å (5 O), Zn at 1.94 Å (3 O); nearest O at 2.42 and 2.63 Å", "C_Q_MHz": {"r²SCAN": 0.056, "LAK": 0.059, "HSE06": 0.058}, "η": {"r²SCAN": 0.09, "LAK": 0.08, "HSE06": 0.1}}, {"nucleus": "¹⁷O of atom 83", "is": "the most changed O within 4 Å", "neighbours_(and_how_many_O_each_metal_has)": "Ga at 1.84 Å (4 O), Zn at 2.03 Å (4 O), In at 2.22 Å (5 O), Zn at 2.25 Å (4 O)", "from_the_defect_Å": 3.79, "in_the_perfect_film": "Ga at 1.81 Å (4 O), Zn at 1.95 Å (5 O), In at 2.16 Å (5 O)", "moved_from_there_Å": 0.65, "in_the_perfect_film_in_r²SCAN": {"C_Q_MHz": 4.7, "η": 0.7}, "C_Q_MHz": {"r²SCAN": -2.21, "LAK": -2.03, "HSE06": -2.38}, "η": {"r²SCAN": 0.53, "LAK": 0.54, "HSE06": 0.53}}, {"nucleus": "¹¹⁵In of atom 16", "is": "the nearest metal to an H on metal", "neighbours": "O at 2.14, 2.22, 2.27, 2.37 and 2.45 Å; H at 1.81 Å; nearest metal Zn at 3.09 Å", "from_the_defect_Å": 1.81, "in_the_perfect_film": "O at 2.10, 2.16, 2.17, 2.18 and 2.25 Å; nearest metal Zn at 3.02 Å", "moved_from_there_Å": 0.71, "in_the_perfect_film_in_r²SCAN": {"C_Q_MHz": 212, "η": 0.92}, "C_Q_MHz": {"r²SCAN": -323, "LAK": -321, "HSE06": -336}, "η": {"r²SCAN": 0.83, "LAK": 0.83, "HSE06": 0.84}}, {"nucleus": "¹¹⁵In of atom 11", "is": "a metal with a share of the trapped electrons", "neighbours": "O at 2.14, 2.14, 2.39 and 2.46 Å; nearest metal Zn at 2.60 Å", "from_the_defect_Å": 1.85, "in_the_perfect_film": "O at 2.04, 2.07, 2.09, 2.24 and 2.25 Å; nearest metal Zn at 2.98 Å", "moved_from_there_Å": 0.28, "s_electrons_gained_in_r²SCAN": 0.21, "in_the_perfect_film_in_r²SCAN": {"C_Q_MHz": -177, "η": 0.96}, "C_Q_MHz": {"r²SCAN": -363, "LAK": -379, "HSE06": -382}, "η": {"r²SCAN": 0.89, "LAK": 0.84, "HSE06": 0.88}}], "other_atoms_within_4_Å": {"columns": "the atom (and its neighbours), its distance from the defect in Å, C_Q in MHz in the perfect film in r²SCAN, the same here in r²SCAN, LAK and HSE06, and η here in r²SCAN", "rows": ["Zn 56 (3 O, was 4 O) 1.60 26.5 -13.9 -13.6 -14.2 0.66", "Zn 65 (3 O and 1 H, was 4 O) 1.94 23.5 33.0 33.4 33.6 0.26", "O 159 (InZn2) 2.42 4.36 3.89 3.57 4.09 0.13", "O 81 (InZn3) 2.43 0.95 -1.28 -1.10 -1.35 0.87", "O 142 (InZn3) 2.58 -1.46 -1.87 -1.72 -1.98 0.93", "O 133 (InZn3) 2.63 -3.15 -1.97 -1.87 -2.07 0.56", "Zn 59 (4 O) 2.74 31.8 19.5 19.9 19.8 0.54", "O 150 (GaZn2) 2.90 4.63 4.59 4.14 4.83 0.54", "O 158 (InGaZn2, was GaZn3) 3.12 2.41 2.44 2.38 2.48 0.44", "O 156 (In2Zn2) 3.15 -1.23 1.51 1.44 1.53 0.84", "Zn 55 (4 O) 3.17 28.7 32.9 33.5 33.4 0.59", "O 74 (Zn4) 3.31 2.10 1.91 1.78 1.91 0.46", "O 102 (In2GaZn) 3.39 4.07 4.52 4.29 4.66 0.28", "O 82 (GaZn2) 3.41 4.09 -4.21 -3.97 -4.40 0.95", "O 103 (In2GaZn) 3.52 -2.29 2.13 2.02 2.25 0.56", "In 1 (6 O) 3.52 -158 172 171 -179 0.99", "Zn 52 (4 O) 3.53 -22.6 27.1 27.5 27.5 0.50", "O 100 (InGaZn2, was InGaZn) 3.54 3.03 -1.09 -1.02 -1.19 0.80", "Zn 47 (4 O) 3.69 18.0 15.2 15.3 15.4 0.26", "O 97 (InGaZn2) 3.79 4.41 3.59 3.38 3.72 0.85", "Zn 40 (4 O) 3.83 -15.4 -13.0 -13.2 -13.6 0.89", "Zn 36 (4 O) 3.87 23.2 21.3 21.5 21.5 0.27", "Zn 41 (4 O, was 5 O) 3.99 -20.1 11.1 11.4 11.3 0.96"]}, "run_times": ["r²SCAN ground state, with core levels and field gradients, in VASP, 2 runs (162 atoms): 581 to 648 s each on 16 vCPUs (AMD EPYC, Intel Xeon).", "LAK ground state, with core levels and field gradients, in VASP (162 atoms): 638 s on 16 vCPUs (Intel Xeon).", "HSE06 ground state, with core levels and field gradients, in VASP (162 atoms): 3,794 s on 16 vCPUs (Intel Xeon)."]}